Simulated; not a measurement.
{"property": "adsorption energy", "adsorbate": "CF", "adsorbate_name": "carbon monofluoride", "adsorbate_formula": "CF", "surface": "Ru(0001), with a quarter layer of O in hcp hollows (2×2)", "series": ["Adsorption of CFx on Ru(0001), with a quarter layer of O in hcp hollows (2×2), changing the number of F", "Adsorption of CF on the metals, nitrides and oxides that meet in selective deposition, changing the surface", "Adsorption of CF on Ru(0001), changing how the surface is ended"], "definition": "The energy of the slab with one adsorbate, less those of the relaxed clean slab and the free adsorbate, so that a negative one means binding. It has no zero-point, thermal or spin–orbit term.", "method": "Plane-wave PAW DFT, with a dipole correction and Gaussian smearing of 0.2 eV, extrapolated to none. r²SCAN+rVV10 relaxed the slabs at a cutoff of 570 eV with a shifted 2×2 mesh, and their energies are single points with a shifted 3×3 mesh. rev-vdW-DF2, vdW-DF2 and RPBE each relaxed the lowest structure and its references again, with no search of its own (so a looser form may be lower in it) and with the slab scaled to its own lattice, at 510 eV (570 for vdW-DF2). The free adsorbate is in a box, at Γ with 0.01 eV of smearing. The DFT code's cutoffs are the middle of a smooth edge, and its single points have its search for lower electronic states. The slab's runs have no spin, and that with the adsorbate was tested for a magnetic state.", "slab": "The slab was cut from the bulk crystal, with 4 atomic layers. The lowest 2 are held at the bulk's places. Its cell has 64 Ru and 4 O, and one adsorbate on one side, which is 0.99 per nm².", "search": "The learned potential PET-MAD with D3 and another learned potential proposed poses from 208 starts and 24 further moves. DFT took a few steps in 13 trials, and went on to relax 5. The search was for the whole molecule, and didn't look for its reactions, whose products may lie much lower. Starts were put in contact, so a barrier may lie between the gas and a structure here.", "known_errors": "This sort of face wasn't checked against measurements. On others r²SCAN+rVV10 mostly bound small adsorbates too strongly, with mean errors of 23% for atoms, radicals and CO on bare metals, 31% for other molecules there and 41% on bare conducting compounds. Against the RPA on its own structures, on Cu, Ru, Mo and TiN, r²SCAN+rVV10 bound molecules more strongly by 0.42 eV on average (44%, in 38 cases), and atoms and radicals by 0.45 eV (12%, in 17). rev-vdW-DF2 did so by 21% and 13%. In 70 random cases, two searches that were at least as thorough as this one differed by over 0.05 eV in five (by up to 1.2 eV, or about 50%), and in a sixth only one of them found a minimum with the molecule whole. So a lower structure is missed in a few per cent or more. In 25 cases, 1.3 to 2 times the area moved the energy by 0.02 eV on average (1%), and 0.19 at most. On ten metallic faces two more held layers moved CO's and O's energies by 0.06 eV on average (2%), and by 0.13 at most.", "adsorption_energy_eV": {"r²SCAN+rVV10": -4.97, "rev-vdW-DF2": -4.92, "vdW-DF2": -3.97, "RPBE": -4.32}, "agreement": "The 4 functionals agree on the sign. They span 1.00 eV, or 20% of r²SCAN+rVV10's value.", "lower_product_from_another_start": {"about": "So in r²SCAN+rVV10 the whole adsorbate is at best metastable. The barrier to this wasn't calculated and may be high, and other products may lie lower.", "binding": "It is split into CO (with O from the slab, bonded to the surface's Ru) and F (bonded to the surface's Ru). Within the adsorbate 1 C–F bond opened. Within the slab 3 Ru–O bonds opened.", "energy_from_the_same_zero_eV": {"r²SCAN+rVV10": -5.63, "rev-vdW-DF2": -5.49, "vdW-DF2": -5.16, "RPBE": -5.13}}, "in_r²SCAN+rVV10": {"geometry": {"about": "A bond here is a distance within 0.4 Å of the sum of two covalent radii, or 0.3 Å with H.", "binding": "Its C is bonded to 3 Ru of the surface, in a hollow with an atom of the next layer beneath it.", "bonds_to_the_surface": {"adsorbate C to surface Ru (which had 1 O among its neighbours)": {"ang": [2.0, 2.0], "bond_index_ICOBI": [0.68, 0.68]}, "adsorbate C to surface Ru": {"ang": [2.0], "bond_index_ICOBI": [0.7]}}, "height_of_its_lowest_C_over_the_outermost_O_ang": 0.13, "its_most_changed_bonds_free_and_adsorbed_ang": {"C–F": [[1.275, 1.319]]}, "largest_move_in_the_slab_but_for_H_ang": {"O": 0.14}, "shortest_distance_to_its_periodic_images_ang": 10.79}, "parts_of_the_energy_eV": {"straining_the_slab": 0.27, "straining_the_adsorbate": 0.04, "joining_the_two_in_those_shapes": -5.28}, "rVV10's_term_within_the_whole_eV": -0.2, "bader_charges_e": {"net_on_the_adsorbate's_atoms": -0.43, "at_its_closest_bonds_before_and_after": {"surface Ru (which had 1 O among its neighbours)": [0.24, 0.37], "adsorbate C": [0.68, 0.22], "surface Ru": [-0.01, 0.14]}}, "dipole_of_the_free_adsorbate_debye": 0.84, "work_function_clean_and_covered_eV": [5.29, 5.46], "d_band_centre_of_the_clean_site_from_the_fermi_level_eV": {"Ru": -1.81}, "moments_muB": {"free_adsorbate": 1.0, "clean_slab": 0.0, "slab_with_the_adsorbate": 0.0, "of_which_on_the_adsorbate_by_hirshfeld": 0.0}, "vibrations": {"about": "Harmonic and unscaled. The slab is fixed. Modes against the surface are rough, and those under 100 cm⁻¹ aren't listed.", "free_per_cm": [1294], "adsorbed_per_cm": [1183, 545, 421, 385, 155, 154], "change_of_zero_point_energy_on_adsorption_eV": 0.1}, "other_relaxed_structures": [{"binding": "Its C is bonded to 3 Ru of the surface, in a hollow with no atom of the next layer beneath it.", "closest_bonds": ["adsorbate C to surface Ru (which had 1 O among its neighbours), 2.01 Å", "adsorbate C to surface Ru (which had 1 O among its neighbours), 2.01 Å"], "energy_from_the_same_zero_eV": -4.9}], "structure": {"about": "In Å, from the slab's nearest atom, with z along the outward normal.", "cell_ang": [[10.788, 0.0, 0.0], [-5.394, 9.343, 0.0], [0.0, 0.0, 24.0]], "adsorbate": ["C 1.42 0.72 1.21", "F 1.48 0.69 2.52"], "nearest_atoms_of_the_slab": ["Ru 0.00 0.00 0.00", "Ru 1.34 2.32 0.00", "Ru 2.75 -0.04 -0.08", "O 0.00 -1.71 1.11", "O 2.82 3.17 1.11", "Ru -1.26 2.27 -0.09", "Ru 1.35 0.76 -2.16", "Ru 1.45 -2.43 -0.07", "Ru 4.17 2.28 -0.07", "Ru 5.41 0.06 -0.07"]}}, "as_the_other_functionals_relaxed_it": {"rev-vdW-DF2": {"lattice_longer_by_percent": 0.5, "bond_from_its_C_to_Ru_ang": 2.01}, "vdW-DF2": {"lattice_longer_by_percent": 3.6, "bond_from_its_C_to_Ru_ang": 2.04}, "RPBE": {"lattice_longer_by_percent": 1.4, "bond_from_its_C_to_Ru_ang": 2.02}}, "orbital_levels_from_the_vacuum_eV": {"about": "An empty level within 1.2 eV of the vacuum is left out.", "r²SCAN+rVV10": {"free_adsorbate": {"highest_filled": -5.08, "lowest_empty": -3.77}}}, "runs_below": "They are those on the slab with its adsorbate, and any that ran out of memory. The references' had like inputs, and are left out with their warnings. The first steps were stopped after six on purpose, which the DFT code can call a failure.", "run_times": ["relaxations with a learned potential, and not DFT (70 atoms): 19 s on one shared H100.", "search for poses with the learned potential PET-MAD-S 1.6.0 and D3 (70 atoms): 262 s on 16 vCPUs (Intel Xeon).", "r²SCAN+rVV10 first steps from several poses in the DFT code, 4 runs (70 atoms): 396 to 1,574 s each on 8 vCPUs (AMD EPYC, Intel Xeon).", "r²SCAN+rVV10 relaxation, 3 runs (70 atoms): 238 to 480 s each on 8 vCPUs (Intel Xeon).", "r²SCAN+rVV10 forces at displaced structures, for vibrations, in the DFT code (70 atoms): 644 s on 8 vCPUs (AMD EPYC).", "r²SCAN+rVV10 single point (70 atoms): 1,295 s on 16 vCPUs (Intel Xeon).", "r²SCAN+rVV10 single point, 2 runs (70 atoms): 387 to 901 s each on 8 vCPUs (AMD EPYC, Intel Xeon).", "rev-vdW-DF2 relaxation, 2 runs (70 atoms): 94 to 107 s each on 8 vCPUs (AMD EPYC, Intel Xeon).", "rev-vdW-DF2 single point, 2 runs (70 atoms): 58 to 76 s each on 8 vCPUs (AMD EPYC).", "vdW-DF2 relaxation, 2 runs (70 atoms): 184 to 186 s each on 8 vCPUs (AMD EPYC).", "vdW-DF2 single point, 2 runs (70 atoms): 113 to 244 s each on 8 vCPUs (AMD EPYC, Intel Xeon).", "RPBE relaxation, 2 runs (70 atoms): 123 to 138 s each on 8 vCPUs (AMD EPYC, Intel Xeon).", "RPBE single point, 2 runs (70 atoms): 75 to 77 s each on 8 vCPUs (AMD EPYC)."]}